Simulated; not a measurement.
{"formula": "SiO2", "space_group": "I-42d", "property": "point defect", "of": {"defect": "N on O's site"}, "method": {"name": "r²SCAN supercell at one k-point, searched from several starting structures in PBEsol, corrected for its size, and set against HSE06's band edges", "program": "VASP 6.6.1, with our DFT code for the band edges and the permittivity, and pydefect 0.10.1 for the correction", "known_error": "Twenty-four acceptors' levels were 0.26 eV from measured ones on average, and mostly too deep; formation energies were 0.5 eV off for Schottky and Frenkel pairs, nearly all in halides, and a like calculation of neutral oxygen vacancies was 0.8 eV off."}, "notes": ["Charges from +1 to −1 were calculated, in a supercell of 48 atoms whose images lie 9.9 Å apart. There, at one mean-value k-point, away from Γ, VASP relaxed eight defect structures with PBEsol, and then, with r²SCAN, the best at each charge that the defect held. A relaxation stops, often at its first step in the second functional, once it is predicted to gain under 4 meV more in the first or 8 meV in the second, and that gain is counted. One that runs out of steps may have up to 50 meV left. The size correction (after Kumagai and Oba) uses a static permittivity of 3.7 to 3.9 by axis.", "Each charge's spin was chosen in PBEsol, at a k-point that splits degenerate levels, so a higher one may be the true one. Only the nearest neighbours are listed, so longer bonds may be left out. HSE06 often makes so wide a gap too narrow, by a few tenths of an eV or, in the widest, by over 2 eV, so levels may lie further from one edge or both than is given, and one just inside the true gap may be missed. The edges' error also passes into the formation energies of charged states, and of those with a shallow or localised carrier.", "The remaining notes are on the crystal's structure and ground state.", "A real form can lie above another if it is made at high pressure or temperature. DFT can also misrank two forms, as r²SCAN puts rutile above anatase, and hcp Co above bcc.", "The gap in r²SCAN is typically 20 to 30% too narrow, by our tests."], "caution": "The crystal's structure or ground state is in some doubt; see the notes after the results.", "values": {"host_band_gap_eV": 7.71, "stable_charges": [1, 0, -1], "transition_levels": [{"charges": "+1/0", "above_valence_band_eV": 1.28, "below_conduction_band_eV": 6.42}, {"charges": "0/-1", "above_valence_band_eV": 4.0, "below_conduction_band_eV": 3.71}], "formation_energy_with_fermi_level_at_valence_band_top_eV": {"+1": 1.29, "0": 2.58, "-1": 6.58}, "formation_energy_with_fermi_level_in_mid_gap_eV": 2.58, "growth_for_these_energies": {"favours_the_defect": "most", "chemical_potentials_from_elements_at_0_K_eV": {"N": -1.03, "O": -3.67}, "in_equilibrium_with": ["N₂ gas at 1000 K and 1 bar", "solid Si₂ON₂ from the Materials Project"]}, "unpaired_electrons": {"+1": 2, "0": 1, "-1": 0}, "capture_of_a_carrier": {"charge_before": -1, "captures": "hole", "zero_phonon_line_eV": 4.0, "relaxation_energy_eV": 1.29, "mean_phonon_energy_meV": 102, "huang_rhys_factor": 12.6, "classical_barrier_to_nonradiative_capture_eV": 1.43, "emission_peak_if_radiative_eV": 2.71, "emission_width_at_300_K_eV": 0.87}}, "structure": {"cell": {"a": 4.951, "c": 7.315}, "sites": [["Si", "4a", 0, 0, 0], ["O", "8d", 0.0972, 0.25, 0.125]], "relaxed_in": "r²SCAN", "starting_structure": "a calculated one from the Materials Project"}, "ground_state": {"method": "r²SCAN", "program": "our DFT code", "energy_above_hull_meV_per_atom": 6, "magnetic_order": "none"}, "notes_on_the_results": {"notes": ["Aligned by the mean electrostatic potential, HSE06's valence-band top lies 0.89 eV below r²SCAN's, and its conduction-band bottom 0.27 eV above r²SCAN's, whose gap is 6.55 eV with the supercell's settings. Unless it is said below, a deep level stays put while those edges move, so its depth changes by that edge's shift.", "At a charge of −1, it has 2 Si at 1.62 Å, where O had 2 Si at 1.61 Å, and lies 0.3 Å off the site. At a charge of 0, with one unpaired electron and 82% of the atoms' spin on one N, it has 2 Si at 1.69 Å, where O had 2 Si at 1.61 Å. At a charge of +1, with two unpaired electrons and 72% of the atoms' spin on one N, it has 2 Si at 1.75 Å, where O had 2 Si at 1.61 Å, and lies 0.6 Å off the site.", "At a charge of −1 the defect can capture a hole from the valence-band top, which frees 4.00 eV. The atoms then move, by 1.3 amu^½ Å in mass-weighted distance, and give 1.29 eV to phonons, so the emission peaks at 2.71 eV. Of that relaxation, 0.45 eV is the correction for the cell's size, mostly for the ions' polarisation beyond it. The motion and its forces are only those within the cell. By the forces that set off that motion, the phonons' mean energy is 102 meV, and so the Huang–Rhys factor is 13. That makes the band 0.85 eV wide at half its height in the cold, and 0.87 eV at 300 K. The two states' parabolas cross 1.4 eV up, which is the classical barrier to capture without light. Any error in HSE06's gap passes into these energies. Stiff modes rule the phonons' mean energy, so the Huang–Rhys factor is a lower bound. The hole is taken from its band's edge, though by this method it first traps itself in this crystal, by 0.85 eV, which would lower the zero-phonon line by as much. In our tests in GaN, this method's emission peaks were 0.15 to 0.9 eV too low.", "N₂ and O₂ are taken as no richer than at 1000 K and 1 bar, and all else is at 0 K. With the Fermi level less than 1.13 eV below the conduction-band bottom its energy is below zero, so it would form until it had pushed the Fermi level back.", "The remaining notes are on the crystal's structure and ground state.", "The crystal lies 6 meV per atom above another structure of this formula, a measured one (COD 9005017) in space group P3_221."]}, "run_times": {"this_property": ["Our DFT code, r²SCAN single point (6 atoms, 5×5×5 k-mesh): 5 s on 4 vCPUs (AMD EPYC).", "Our DFT code, HSE06 single point (6 atoms, 75 k-points): 6 s on 16 vCPUs (AMD EPYC).", "Our DFT code, r²SCAN single point with band energies (6 atoms, 6×6×6 k-mesh, bands at 4 k-points): 5 s on 4 vCPUs (AMD EPYC).", "Our DFT code, r²SCAN DFPT Γ-point phonons, permittivity and Born charges with their ground state (6 atoms, 5×5×5 k-mesh, further k-points of its own for the field's response): 15 s on 4 vCPUs (AMD EPYC).", "pydefect, finite-size charge corrections, 8 runs: 2 s each on 4 vCPUs (AMD EPYC), summing to 16 s.", "Its runs, timed or not, include those on the perfect crystal, and any on an element, but not those behind its hull of competing phases."]}}